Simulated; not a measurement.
{"reaction": "AlBr3(C2H4) → AlBr3 + C2H4", "what": "Loss of C2H4 from tribromo(ethylene)aluminium as a neutral molecule, in the gas", "ligands": {"C2H4": "ethylene"}, "about": "Each species is calculated as one uncharged molecule in vacuum, in its lowest form found, whatever its form in a real solid, liquid or vapour. Molecules are chosen to fill series, and some have never been made.", "series": ["Loss of C2H4 from MBr3(C2H4) as a neutral molecule, in the gas", "Loss of L from AlBr3L as a neutral molecule, in the gas", "Loss of C2H4 from Al(C2H4)Z3 as a neutral molecule, in the gas"], "method": {"program": "The DFT code, in Gaussian basis sets, with all electrons and scalar relativity (X2C).", "structures": "Shapes, conformers and spins were searched with the learned potential OrbMol-v2. The lowest few of each spin were then relaxed in PBE0-D3(BJ), which also gave the harmonic vibrations. That used x2c-TZVPPall on C and H, and the energies' basis on other atoms.", "energies": "Single points on those structures, each with a search for lower electronic states, in x2c-TZVPPall (quadruple zeta from K on) with added diffuse functions, and with no counterpoise correction. Open shells are unrestricted, and so is a singlet where that lowers it. Each species has the spin that is lowest in ωB97M-V, which is the main method. ωB97M(2) is a double hybrid.", "CCSD(T)": "On restricted Hartree–Fock orbitals, in x2c-TZVPPall, plus MP2's change on going to x2c-QZVPPall with added diffuse functions. Hf to Hg instead have cc-pwCVTZ-PP and cc-pwCVQZ-PP, with core potentials. The valence is correlated, with any shells just under it, and the rest is frozen. It isn't extrapolated to a complete basis.", "thermal_terms": "An ideal gas at 1 bar, of rigid rotors with PBE0-D3(BJ)'s unscaled harmonic vibrations. The entropy of modes under about 100 cm⁻¹ is damped by Grimme's formula. Only one conformer counts, so entropies and free energies of floppy molecules are rough. All the methods share these terms, and the spin–orbit shift.", "charges_and_bond_orders": "Intrinsic charges and spin populations come from the DFT code's own form of intrinsic atomic orbitals, and bond orders are Wiberg–Mayer indices in similar orbitals.", "spin_orbit_coupling": "Only degenerate radicals' first-order lowering is counted, from their PBE0 orbitals, or for a free atom from the DFT code's built-in PBE atom."}, "check_against_measurements": "On 25 measured binding enthalpies of neutral ligands (mostly CO on transition metals, and amines and ethers on group 13), ωB97M-V is off by a mean of 13 kJ/mol (12%), and misses the marks that were set beforehand. Its changes between like molecules are 52% off, and 23 of the 27 clear ones have the right sign. The other methods' mean errors are PBE0-D3(BJ) 14% (a miss), r²SCAN-D4 17% (a miss), ωB97M(2) 27% (a miss), CCSD(T) 9.9% on 18. CCSD(T)'s leaves out 2 cases with a free Cu atom or opposed spins, withheld by a rule made after this check showed that such values can be far off.", "check_of_the_search": "Of 139 random reactions that were searched again, with 2.5 times the effort and other random starts, 0 of 263 species and 2 of 32 saddles came out over 4 kJ/mol lower. The largest fall in a barrier was 41 kJ/mol (13%). The reaction enthalpies moved by a mean of 0.1 kJ/mol (0.04%). That leaves out 1 whose repeat hadn't ended.", "products_less_reactants": {"enthalpy_at_298_K_kJ_per_mol": {"ωB97M-V": 51.7, "PBE0-D3(BJ)": 55.2, "r²SCAN-D4": 50.8, "ωB97M(2)": 48.6, "CCSD(T)": 46.5}, "agreement": "The 5 values agree on its sign. They span 9 kJ/mol, or 17% of ωB97M-V's.", "its_parts_kJ_per_mol": {"ωB97M-V electronic energy": 58.1, "spin–orbit shift": 0.0, "PBE0-D3(BJ) zero-point energy": -6.4, "heating to 298 K": 0.1}, "PBE0-D3(BJ)_entropy_at_298_K_J_per_mol_K": 135, "ωB97M-V_Gibbs_energy_at_1_bar_kJ_per_mol": {"298 K": 12, "500 K": -17, "700 K": -45}, "D3(BJ)_dispersion's_part_of_PBE0's_value_kJ_per_mol": 15.2}, "the_broken_bond_in_PBE0-D3(BJ)": {"ligand": "C2H4", "binds": "by 2 of its 2 possible donor atoms", "distances_Å": {"Al–C": [2.521, 2.521]}, "sum_of_those_bonds'_orders": 0.32, "ligand's_intrinsic_charge_e": 0.17, "ligand's_Bader_charge_e": 0.02, "electronic_energy_to_part_the_unrelaxed_fragments_kJ_per_mol": 86, "their_relaxation_afterwards_kJ_per_mol": {"the rest": -23, "the ligand": -1}}, "ceilings_on_the_rate": {"method": "A rough ceiling, as no path was searched: the equilibrium constant, times the rate at which the two products would rejoin if every collision of hard spheres 5 Å across did so, and at most kT/h. A barrier to rejoining, a change of spin or the need to line up makes the real rate lower, perhaps by powers of ten. It's the forward rate alone, in the high-pressure limit, so a small molecule at a reactor's pressure can be far slower, and a surface far faster. The rates aren't checked against measurements, and an error of 10 kJ/mol changes one 8-fold at 300 °C. The methods share their entropies, whose error can be tenfold too, and isn't in the spread.", "200 °C": {"log10_of_the_rate_per_s": {"ωB97M-V": 11.3, "PBE0-D3(BJ)": 11.0, "r²SCAN-D4": 11.4, "ωB97M(2)": 11.7, "CCSD(T)": 11.9}, "spread_across_methods_in_powers_of_ten": 1.0, "in_ωB97M-V": {"set_by": "the products' parting", "ΔH_kJ_per_mol": 49, "log10_of_the_prefactor_of_exp(−ΔH/RT)_per_s": 16.8}}, "300 °C": {"log10_of_the_rate_per_s": {"ωB97M-V": 12.3, "PBE0-D3(BJ)": 12.0, "r²SCAN-D4": 12.4, "ωB97M(2)": 12.6, "CCSD(T)": 12.8}, "spread_across_methods_in_powers_of_ten": 0.8, "in_ωB97M-V": {"set_by": "the products' parting", "ΔH_kJ_per_mol": 48, "log10_of_the_prefactor_of_exp(−ΔH/RT)_per_s": 16.7}}, "400 °C": {"log10_of_the_rate_per_s": {"ωB97M-V": 13.0, "PBE0-D3(BJ)": 12.7, "r²SCAN-D4": 13.1, "ωB97M(2)": 13.1, "CCSD(T)": 13.1}, "spread_across_methods_in_powers_of_ten": 0.4, "at the cap that kT/h sets": ["ωB97M(2)", "CCSD(T)"], "in_ωB97M-V": {"set_by": "the products' parting", "ΔH_kJ_per_mol": 46, "log10_of_the_prefactor_of_exp(−ΔH/RT)_per_s": 16.6}}}, "species": [{"species": "AlBr3(C2H4)", "name": "tribromo(ethylene)aluminium", "formula": "C2H4AlBr3", "spin": "singlet", "starts_relaxed": {"by the learned potential": 40, "by DFT, until clearly higher": 2}, "in_PBE0-D3(BJ)": {"bonds_to_the_centre": [{"ligand": "Br", "count": 3, "distances_Å": {"Al–Br": 2.26}, "bond_order": 0.93, "relaxed_force_constant_N_per_m": 197, "ligand's_intrinsic_charge_e": -0.33}, {"ligand": "C2H4", "count": 1, "binds": "by 2 of its 2 possible donor atoms", "distances_Å": {"Al–C": [2.521, 2.521]}, "sum_of_those_bonds'_orders": 0.32, "ligand's_intrinsic_charge_e": 0.17}], "angles_degrees": {"Br–Al–Br": [116, 117], "Br–Al–C2H4": [98, 102]}, "centre's_charge_e": {"intrinsic": 0.8, "Bader": 2.33}, "dipole_moment_D": 4.09, "highest_filled_level_eV": -8.11, "orbital_gap_eV": 6.05, "zero_point_energy_kJ_per_mol": 150.2, "entropy_at_298_K_J_per_mol_K": 429, "strongest_harmonic_infrared_bands_[cm⁻¹,km/mol]": [[260, 46], [466, 102], [477, 118], [1048, 115], [1466, 17]], "atoms_Å": "Al 0.000 0.000 0.000; Br -0.929 1.388 -1.523; Br -1.371 -0.858 1.576; Br 2.108 0.469 0.662; C 0.948 -1.673 -1.630; C -0.267 -2.136 -1.312; H 1.081 -0.910 -2.390; H 1.844 -2.068 -1.167; H -0.400 -2.922 -0.580; H -1.160 -1.763 -1.803"}}, {"species": "AlBr3", "name": "aluminium tribromide", "formula": "AlBr3", "spin": "singlet", "starts_relaxed": {"by the learned potential": 16, "by DFT, until clearly higher": 3}, "in_PBE0-D3(BJ)": {"bonds_to_the_centre": [{"ligand": "Br", "count": 3, "distances_Å": {"Al–Br": 2.225}, "bond_order": 1.03, "relaxed_force_constant_N_per_m": 229, "ligand's_intrinsic_charge_e": -0.27}], "angles_degrees": {"Br–Al–Br": [120]}, "centre's_charge_e": {"intrinsic": 0.82, "Bader": 2.31}, "dipole_moment_D": 0.0, "highest_filled_level_eV": -8.61, "orbital_gap_eV": 6.89, "zero_point_energy_kJ_per_mol": 9.5, "entropy_at_298_K_J_per_mol_K": 345, "strongest_harmonic_infrared_bands_[cm⁻¹,km/mol]": [[170, 15], [507, 283]], "atoms_Å": "Al 0.000 0.000 0.000; Br 0.593 -1.362 -1.656; Br -0.031 2.201 -0.326; Br -0.561 -0.838 1.983"}}, {"species": "C2H4", "name": "ethylene", "formula": "C2H4", "smiles": "C=C", "spin": "singlet"}], "run_times": ["search over shapes, conformers and spins, with the learned potential OrbMol-v2, 3 runs (4 to 10 atoms): 14 to 132 s each on 4 vCPUs (AMD EPYC).", "PBE0-D3(BJ) relaxations and vibrations, in the DFT code (10 atoms): 307 s on 8 vCPUs (AMD EPYC).", "single points in four functionals, with PBE0's charges and bond orders, in the DFT code (10 atoms): 111 s on 8 vCPUs (AMD EPYC).", "PBE0-D3(BJ) relaxations and vibrations, in the DFT code, 2 runs (4 to 6 atoms): 10 to 179 s each on 4 vCPUs (AMD EPYC).", "single points in four functionals, with PBE0's charges and bond orders, in the DFT code, 2 runs (4 to 6 atoms): 17 to 35 s each on 4 vCPUs (AMD EPYC).", "CCSD(T) in a triple-zeta basis, and MP2 in a quadruple-zeta one, in the DFT code (10 atoms): 110 s on 16 vCPUs (AMD EPYC).", "CCSD(T) in a triple-zeta basis, and MP2 in a quadruple-zeta one, in the DFT code (4 atoms): 26 s on 8 vCPUs (AMD EPYC).", "CCSD(T) in a triple-zeta basis, and MP2 in a quadruple-zeta one, in the DFT code (6 atoms): 5 s on 4 vCPUs (AMD EPYC).", "PBE0-D3(BJ) single points of the two unrelaxed fragments, in the DFT code (4 atoms): 10 s on 4 vCPUs (AMD EPYC)."]}